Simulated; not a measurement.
{"formula": "Ca2As3", "space_group": "P2/c", "property": "effective masses", "method": {"name": "r²SCAN without spin–orbit coupling or phonons, as the bare bands' conductivity masses, averaged over each edge's carriers at 300 K", "program": "The DFT code and BoltzTraP2 26.3.1", "known_error": "In our tests against HSE06 with spin–orbit coupling, r²SCAN's mean masses were 8% off for the electrons of 12 semiconductors and 13% off for the holes of nine, which were mostly too light."}, "notes": ["A carrier's mass is the harmonic mean over directions.", "The distance to the next band is the least at one k-point, among the states within 0.1 eV of the edge.", "Coordinates of k are in the reciprocal axes of the conventional cell."], "caution": "The crystal's structure or ground state is in some doubt; see the notes after the results.", "structure": {"cell": {"a": 11.997, "b": 5.825, "c": 18.099, "beta": 130.49}, "sites": [["Ca", "2e", 0, 0.0362, 0.25], ["Ca", "2f", 0.5, 0.0951, 0.25], ["Ca", "4g", 0.1349, 0.2615, 0.5105], ["Ca", "4g", 0.2393, 0.4536, 0.2488], ["Ca", "4g", 0.3748, 0.2448, 0.0005], ["As", "4g", 0.0755, 0.4566, 0.8412], ["As", "4g", 0.1614, 0.0484, 0.6738], ["As", "4g", 0.188, 0.2226, 0.0796], ["As", "4g", 0.2834, 0.27, 0.4213], ["As", "4g", 0.3961, 0.0991, 0.8447], ["As", "4g", 0.4543, 0.3951, 0.6661]], "relaxed_in": "r²SCAN", "starting_structure": "a calculated one from the Materials Project"}, "values": {"electron_mass_mₑ": 0.36, "electron_masses_by_direction_mₑ": {"at 6° from the normal to the ab plane": 0.17, "at 6° from a": 0.51, "along b": 1.8}, "electron_density_of_states_mass_mₑ": 0.6, "effective_density_of_conduction_states_at_300_K_per_cm3": 1.2e+19, "conduction_bottom_at": "zone-boundary point k = (0.5, 0.5, 0)", "distance_to_the_next_conduction_band_eV": 0.44, "hole_mass_mₑ": 0.62, "hole_masses_by_direction_mₑ": {"at 15° from c": 0.44, "at 15° from the normal to the bc plane": 0.63, "along b": 0.99}, "hole_density_of_states_mass_mₑ": 0.99, "effective_density_of_valence_states_at_300_K_per_cm3": 2.5e+19, "valence_top_at": "near k = (0, 0.25, 0)", "distance_to_the_next_valence_band_eV": 0.04}, "ground_state": {"method": "r²SCAN", "program": "dft", "energy_above_hull_meV_per_atom": 7, "magnetic_order": "none"}, "notes_on_the_results": {"notes": ["The remaining notes are on the crystal's structure and ground state.", "In r²SCAN, a gap as narrow as this crystal's is often half the real one, or less."]}, "run_times": {"this_property": ["r²SCAN single point with band energies, 7 runs (40 atoms, 30 k-points): from 28 s (bands at 1 k-point) to 5.5 min (bands at 264 k-points) on 16 vCPUs (AMD EPYC), summing to 19 min.", "BoltzTraP2, band interpolation and Boltzmann transport (40 atoms, 9 bands, 666 irreducible k-points): 10 s on 4 vCPUs (Intel Xeon).", "Together these used 5.1 vCPU-hours."]}}